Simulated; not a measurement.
{"formula": "TiMn2C", "space_group": "P4/nmm", "property": "electric field gradients and quadrupole couplings", "method": {"name": "r²SCAN", "program": "dft", "known_error": "In our tests on 74 crystals, none a known magnet or with a U, 83 quadrupole couplings lay typically 10% from the measured ones, but small ones can be far off, and in four salts with nearly degenerate d orbitals Fe's Mössbauer splittings were mostly 1.6 to 3 times too large."}, "notes": ["The gradients are for atoms at rest. Vzz is the tensor's principal value of largest size. A coupling is the size of eQVzz/h, for the isotope's tabulated quadrupole moment Q (Stone, IAEA, INDC(NDS)-0833, 2021). A site's number counts its element's sites in the structure's order.", "The gradients are those of the magnetic state, whose order, uneven filling of the orbitals or slight distortion can give a site a gradient or an asymmetry that the structure's symmetry forbids. Where it makes a site's atoms differ, the largest is given. An NQR line leaves out the hyperfine field of that order, which would split it.", "The remaining notes are on the crystal's structure and ground state.", "r²SCAN can give a metal moments that are too large, or that the real one lacks, and can choose the wrong order.", "r²SCAN's large moments on Mn made several metals' volumes over 5% too large in our tests."], "caution": "Some of these results are doubtful; see the notes after them.", "structure": {"origin_choice": 2, "cell": {"a": 3.069, "c": 10.261}, "sites": [["Ti", "2c", 0.25, 0.25, 0.099], ["Mn", "2c", 0.25, 0.25, 0.4226], ["Mn", "2c", 0.25, 0.25, 0.7021], ["C", "2c", 0.25, 0.25, 0.8942]], "relaxed_in": "r²SCAN", "starting_structure": "a calculated one from the Alexandria database"}, "values": {"sites": {"Ti": {"Vzz_1e21_V_per_m2": 3.61, "asymmetry": 0.0, "isotope": "49Ti", "quadrupole_coupling_size_MHz": 21.6, "highest_NQR_line_MHz": 4.62}, "Mn1": {"Vzz_1e21_V_per_m2": 0.45, "asymmetry": 0.0, "Vzz_axis": "along c", "isotope": "55Mn", "quadrupole_coupling_size_MHz": 3.59, "highest_NQR_line_MHz": 1.08}, "Mn2": {"Vzz_1e21_V_per_m2": -6.15, "asymmetry": 0.0, "Vzz_axis": "along c (towards a neighbouring C)", "isotope": "55Mn", "quadrupole_coupling_size_MHz": 49.1, "highest_NQR_line_MHz": 14.7}, "C": {"Vzz_1e21_V_per_m2": -0.19, "asymmetry": 0.0}}}, "ground_state": {"method": "r²SCAN", "program": "dft", "energy_above_hull_meV_per_atom": 16, "magnetic_order": "ferrimagnetic", "kind_of_order_is_decided_in_this_method": false}, "notes_on_the_results": {"notes": ["By Löwdin's projections, Mn1's d orbitals hold 5.70 electrons, and dxy + dx²−y² − (dxz + dyz)/2 − dz² is +0.07, with z along the axis of Vzz; Mn2's d orbitals hold 5.63 electrons, and dxy + dx²−y² − (dxz + dyz)/2 − dz² is +0.05, with z along the axis of Vzz. These counts move charge from anions to cations, so they compare only between sites with like neighbours, and to about 0.03 electron. A positive imbalance makes Vzz more positive, but uneven p orbitals, which aren't counted, often outweigh it.", "At Ti and C, a coarser mesh of k-points may change the gradient by up to a quarter, or by 0.04 × 10²¹ V/m² where it is small."]}, "run_times": {"this_property": ["r²SCAN single point with electric field gradients, 2 runs (8 atoms, spin-polarised): 27 s (1,936 k-points) and 59 s (4,000 k-points) on 16 vCPUs (AMD EPYC).", "r²SCAN single point (8 atoms, 864 k-points, spin-polarised): 55 s on 4 vCPUs (AMD EPYC).", "Together these used 27 vCPU-minutes."]}}